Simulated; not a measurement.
{"formula": "Ti6Ru5Ga", "space_group": "Immm", "property": "electric field gradients and quadrupole couplings", "method": {"name": "r²SCAN", "program": "dft", "known_error": "In our tests on 74 crystals, 83 quadrupole couplings of various elements lay typically 10% from the measured ones, and within 25% four times in five, though small ones can be far off."}, "notes": ["The gradients are for atoms at rest. Vzz is the tensor's principal value of largest size. A coupling is the size of eQVzz/h, for the isotope's tabulated quadrupole moment Q (Stone, IAEA, INDC(NDS)-0833, 2021). A site's number counts its element's sites in the structure's order."], "caution": "Some of these results are doubtful; see the notes after them.", "values": {"sites": {"Ti1": {"Vzz_1e21_V_per_m2": 1.87, "asymmetry": 0.83, "isotope": "49Ti", "quadrupole_coupling_size_MHz": 11.2, "highest_NQR_line_MHz": 2.22}, "Ti2": {"Vzz_1e21_V_per_m2": 1.74, "asymmetry": 0.04, "isotope": "49Ti", "quadrupole_coupling_size_MHz": 10.4, "highest_NQR_line_MHz": 2.23}, "Ru1": {"Vzz_1e21_V_per_m2": 3.5, "asymmetry": 0.44, "isotope": "101Ru", "quadrupole_coupling_size_MHz": 39.0, "highest_NQR_line_MHz": 11.3}, "Ru2": {"Vzz_1e21_V_per_m2": null}, "Ru3": {"Vzz_1e21_V_per_m2": -0.81, "asymmetry": 0.14, "isotope": "101Ru", "quadrupole_coupling_size_MHz": 8.99, "highest_NQR_line_MHz": 2.69}, "Ga": {"Vzz_1e21_V_per_m2": 1.03, "asymmetry": 0.31, "Vzz_axis": "along b", "isotope": "69Ga", "quadrupole_coupling_size_MHz": 4.25, "highest_NQR_line_MHz": 2.16}}}, "structure": {"cell": {"a": 4.342, "b": 6.185, "c": 13.047}, "sites": [["Ti", "4g", 0, 0.2428, 0], ["Ti", "8l", 0, 0.2523, 0.331], ["Ru", "2b", 0, 0.5, 0.5], ["Ru", "4i", 0, 0, 0.1677], ["Ru", "4j", 0.5, 0, 0.3357], ["Ga", "2c", 0.5, 0.5, 0]], "relaxed_in": "r²SCAN", "starting_structure": "a calculated one from the Alexandria database"}, "ground_state": {"method": "r²SCAN", "program": "dft", "energy_above_hull_meV_per_atom": 49, "magnetic_order": "none"}, "notes_on_the_results": {"notes": ["In 10²¹ V/m², Vzz comes out as −0.08 (asymmetry 0.39) at Ru2. That isn't given as a value, since it changes much with the k-points.", "By Löwdin's projections, Ga's p orbital along the axis of Vzz holds 0.94 electrons, and the two across it 0.97 each on average. These counts move charge from anions to cations, so they compare only between sites with like neighbours, and to about 0.03 electron. In our tests an imbalance of under 0.2 electron followed the gradient poorly.", "At Ti1, Ti2, Ru1 and Ru3, a coarser mesh of k-points may change the gradient by up to a quarter, or by 0.04 × 10²¹ V/m² where it is small.", "Where the asymmetry is near 1, Vzz's sign and axis say little."]}, "run_times": {"this_property": ["r²SCAN single point with electric field gradients (12 atoms, 1,125 k-points): 15 s on 16 vCPUs (AMD EPYC).", "r²SCAN single point with electric field gradients (12 atoms, 480 k-points): 35 s on 4 vCPUs (AMD EPYC).", "r²SCAN single point (12 atoms, 480 k-points): 48 s on 4 vCPUs (AMD EPYC).", "Together these used 9.5 vCPU-minutes."]}}